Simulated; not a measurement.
{"formula": "LaHgTc2O8", "space_group": "P-3m1", "property": "Bader charges", "method": {"name": "r²SCAN+rVV10, with Bader's analysis of the density", "program": "our DFT code", "known_error": "In our tests on over 100 crystals, our DFT code's and VASP's mean charges of an element differed by 0.01 e in the median, and by about 0.3 e at most, in perchlorates, where our DFT code's match a calculation with all the electrons."}, "notes": ["Sites are numbered by element in the order of the structure's list, and are given only where an element's atoms differ by 0.05 e or more.", "A Bader charge is not an oxidation state: in a salt it's usually smaller, and in an alloy it also counts how the atoms share the space.", "Our own script averages the atoms' charges, and gives any maximum of the density on a bond between two like atoms of a non-metal or metalloid to those atoms.", "Electrons between the atoms, as in an electride, count as an atom's unless the density has a maximum there.", "The values leave out spin–orbit coupling.", "The remaining notes are on the crystal's structure and ground state.", "Without a U, r²SCAN+rVV10 can turn an insulating oxide or halide with moments into a metal.", "r²SCAN+rVV10 can give a metal moments that are too large, or that the real one lacks, and can choose the wrong order."], "caution": "The crystal's structure or ground state is in some doubt; see the notes after the results.", "structure": {"cell": {"a": 6.416, "c": 7.077}, "sites": [["La", "1a", 0, 0, 0], ["Hg", "1b", 0, 0, 0.5], ["Tc", "2d", "1/3", "2/3", 0.2578], ["O", "2d", "1/3", "2/3", 0.4974], ["O", "6i", 0.1858, 0.8142, 0.1722]], "relaxed_in": "r²SCAN+rVV10", "starting_structure": "a calculated one from the Alexandria database"}, "values": {"mean_charges_e": {"La": 2.27, "Hg": 0.12, "Tc": 2.53, "O": -0.93}, "charges_of_unlike_sites_e": {"O1": -0.78, "O2": -0.98}, "mean_basin_volumes_Å3": {"La": 19.2, "Hg": 36.7, "Tc": 12.0, "O": 19.4}}, "ground_state": {"method": "r²SCAN+rVV10", "program": "our DFT code", "energy_above_hull_meV_per_atom": 138, "magnetic_order": "ferromagnetic"}, "notes_on_the_results": {"notes": ["The basins leave out 7% of the cell, where the density is under 0.001 electrons per bohr³.", "The remaining notes are on the crystal's structure and ground state.", "The crystal's strongest bonds, judged by their lengths, formed layers before its relaxation, and now form a three-dimensional network.", "The Tc ions lie on a symmetry axis and, by a rough count from the net moment, may have their d level partly filled. Uniform strains that split it led to no clearly lower state, but no run started from a Jahn–Teller distortion that alternates from ion to ion. So r²SCAN+rVV10 could have missed a gap that needs such a distortion, or an order of the orbitals or charges.", "The ground state's Fermi level lies about 0.4 eV above a gap of about 1.6 eV, with 1 electron between them for every 12 atoms."]}, "run_times": {"this_property": ["Our DFT code, r²SCAN+rVV10 single point with Bader charges (12 atoms, 448 k-points, spin-polarised): 45 s on 16 vCPUs (Intel Xeon)."]}}